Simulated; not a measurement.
{"formula": "FePd3", "space_group": "R-3m", "property": "relaxed structure and formation energy", "method": {"name": "r²SCAN", "program": "dft", "known_error": "On magnetic metals in our tests, it missed measured formation enthalpies by 0.08 eV per atom and volumes by 2% on average. Its competing phases and elements may have used any of our builds. Put on one zero, their energies agreed within 0.13 meV per atom in nine of ten, but about one magnetic run in fifty ended in another state."}, "notes": ["A learned potential took the relaxation's first steps, and DFT finished it. No distortion of lower symmetry was looked for, except any that an order of spins or orbitals brings, so the crystal may be unstable against one.", "The hull is built from a list of measured and predicted phases of these elements, in the same method. Most of those were relaxed by a learned potential and then loosely by DFT, which in a few left the potential's cell as it was.", "In our tests the cohesive energies of 22 transition metals missed by 0.4 eV per atom on average, and a compound carries its elements' errors in proportion.", "The states at the Fermi level are averaged over about 0.1 eV.", "A label such as Pd1 counts that element's sites, in the structure's order.", "The formation energy is relative to ferromagnetic bcc Fe and fcc Pd (ferromagnetic in r²SCAN, unlike the real metal; the moments lower that metal by about 10 meV per Pd atom).", "r²SCAN puts the magnetic metals Cr, Fe and Co too low in energy beside many of their compounds, so one that has been made can seem unstable, most of all where that element is among its competing phases. In our tests, the formation energies of CoSb, Co₂P, Zr₂Co, HfCo₂, FeGe, FeSi and Cr₃Si lay about 0.1 to 0.2 eV per atom above measured ones, but those of Pt's alloys with Cr or Fe (CrPt₃, FePt, FePt₃ and Fe₃Pt) lay about as far below.", "r²SCAN can give a metal moments that are too large, or that the real one lacks, and can choose the wrong order."], "values": {"formation_energy_eV_per_atom": -0.094, "energy_above_hull_meV_per_atom": 64, "cohesive_energy_eV_per_atom": 4.34, "band_gap_eV": 0.0, "states_at_fermi_level_per_eV_per_atom": 0.7, "unenhanced_sommerfeld_coefficient_mJ_per_K2_per_mol_of_atoms": 1.66, "density_g_per_cm3": 10.82, "volume_Å3_per_atom": 14.39, "magnetic_order": "ferromagnetic", "kind_of_order_is_decided_in_this_method": true, "net_moment_μB_per_formula_unit": 4.08, "dimensions_of_bonding": 3, "is_polar": false, "nearest_neighbours_Å": {"Fe–Pd": 2.6, "Pd–Pd": 2.76}, "neighbours": {"Fe": "6 Pd at 2.60 Å and 6 Fe at 2.76 Å [cuboctahedron]", "Pd1": "12 Pd (6 at 2.76 and 6 at 2.81 Å) [cuboctahedron]", "Pd2": "3 Fe at 2.60 Å and 9 Pd (6 at 2.76 and 3 at 2.81 Å) [cuboctahedron]"}, "lowest_mixture_of_other_formulas": [{"formula": "Fe2Pd7", "space_group": "Fmmm", "share_of_atoms": 0.75, "formation_energy_eV_per_atom": -0.157, "structure_is_by_analogy": true}, {"formula": "FePd2", "space_group": "I4/mmm", "share_of_atoms": 0.25, "formation_energy_eV_per_atom": -0.161, "structure_is_from": "Alexandria"}], "energy_above_that_mixture_meV_per_atom": 64}, "measured": ["Measured on FePd3 (Pm-3m): Sommerfeld coefficient 8.17 mJ/(K²·mol of atoms) (atomically ordered alloy).", "Measured on FePd3 (Pm-3m): band gap 0 eV (a metal, no gap).", "Measured on FePd3 (Pm-3m): formation enthalpy -63.99 kJ/mol (high-temperature direct synthesis calorimetry).", "Measured on FePd3 (Pm-3m): saturation moment per atom 1.1 μB (magnetic induction).", "Measured on FePd3 (Cu3Au type (L1_2), Pm-3m): saturation moment per atom 0.975 μB.", "Measured on FePd3 (Pm-3m): saturation moment per atom 1.147 μB (experimental moment per unit cell)."], "structure": {"cell": {"a": 2.755, "c": 26.262}, "sites": [["Fe", "3a", 0, 0, 0], ["Pd", "3b", 0, 0, 0.5], ["Pd", "6c", 0, 0, 0.2551]], "relaxed_in": "r²SCAN", "before_relaxation": {"source": "a calculated one from the Alexandria database", "space_group": "R-3m", "cell": {"a": 2.767, "c": 26.565}, "sites": [["Fe", "3a", 0, 0, 0], ["Pd", "3b", 0, 0, 0.5], ["Pd", "6c", 0, 0, 0.2551]]}}, "notes_on_the_results": {"notes": ["Another structure of this formula, one from the Materials Project in space group Pm-3m, lies 62 meV per atom below the crystal. That structure has a formation energy of −0.156 eV per atom and 14.4 Å³ per atom, and is listed with 4 atoms in its primitive cell. On its own mesh of k-points, that structure's gap is zero in r²SCAN. The Materials Project or the COD lists a sample in that space group."]}, "run_times": {"relaxation_and_ground_state": ["The learned potential PET-OMat, first guess at the structure, which DFT may not use (4 atoms): 9 s on 4 vCPUs (AMD EPYC).", "r²SCAN single point, 7 runs: from 6 s (4 atoms, 169 k-points, spin-polarised) to 15 s (4 atoms, 1,600 k-points, spin-polarised, light settings) on 4 vCPUs (AMD EPYC), summing to 73 s.", "r²SCAN single point, 7 runs (spin-polarised): from 9 s (8 atoms, 392 k-points, light settings) to 42 s (16 atoms, 400 k-points, light settings) on 16 vCPUs (AMD EPYC), summing to 2.8 min.", "r²SCAN relaxation (4 atoms, 784 k-points, spin-polarised, 6 steps): 18 s on 4 vCPUs (AMD EPYC).", "r²SCAN relaxation, 4 runs (spin-polarised): from 22 s (4 atoms, 3,456 k-points, 6 steps) to 32 s (8 atoms, 800 k-points, 4 steps) on 16 vCPUs (AMD EPYC), summing to 1.7 min.", "r²SCAN single point with band energies (4 atoms, 3,456 k-points, bands at 338 k-points, spin-polarised): 16 s on 16 vCPUs (AMD EPYC).", "Together these used 83 vCPU-minutes."]}}